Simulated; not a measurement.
{"formula": "BiTi8O7", "space_group": "Cmmm", "property": "barrier to an atom's migration", "of": {"atom": "O", "mechanism": "interstitial", "path": "the easiest"}, "method": {"name": "r²SCAN in a supercell, on paths from nudged elastic bands in the learned potential PET-OMat", "program": "The DFT code, with UPET 0.3.1 and ASE 3.30 for the paths"}, "notes": ["Those differ slightly, which adds to the error of any difference between the runs, and can by itself fail a check.", "The barrier is the least energy, above the lowest form of one isolated interstitial, at which the hops that were found join into an endless path. The energy to make the interstitial, its binding to other defects, and zero-point motion are left out.", "The potential's own figures and the hops' lengths come from structures that the learned potential PET-OMat relaxed and DFT didn't. The potential was trained on PBE.", "PET-OMat takes no spins as input, and learned mostly from parallel ones.", "The search follows a limited number of forms and hops, and can miss a lower path.", "Fixed settings of the search for hops, unless a run says otherwise: BFGS relaxes the defect's forms to 0.015 eV/Å or for 150 steps, whichever comes first. Each hop is first relaxed halfway along, in up to 5 of the roomiest ways past the atoms in between. Only hops that may bear on a barrier, and a few more, get a band, by one of those ways. Another way gets one only if its middle lies below that band's top, so a lower way can be missed. A band starts with 5 to 9 images between its ends, and has springs of 1 eV/Å² and the improved tangent. FIRE moves it to 0.3 eV/Å or for 25 steps, and then, with its top image climbing and looser limits for the others, to 0.04 eV/Å or for 80 steps. A band that passes a resting place is split there. A top image that hasn't settled is then moved on its own, by BFGS. A hop is given up if its ends relax to other places, if over 0.12 eV/Å is left on its top image, or if an atom jumps over 2.2 Å between images. In a larger cell BFGS relaxes each form and saddle to 0.01 eV/Å or for 110 steps, with a saddle kept from moving along its band. Any band still running 120 minutes into the search is stopped, and so is any relaxation at 180 minutes.", "Fixed settings of DFT's correction of a hop: it takes up to 10 quasi-Newton steps, which start from the potential's force constants and move no atom over 0.2 Å. They end once the next is predicted to change the energy by under 0.02 eV, or 0.06 after the last that is allowed, and that change is added. A saddle whose first forces reach 0.15 eV/Å (rms) is also tested by a step off it, if any step is left.", "The values leave out spin–orbit coupling.", "The remaining notes are on the crystal's structure and ground state.", "Without a U, r²SCAN can turn an insulating oxide or halide with moments into a metal."], "caution": "Some of these results are doubtful; see the notes after them.", "values": {"barrier_eV": 1.23, "path_crosses_the_crystal": "in the ac plane", "hops_calculated_in_DFT": [{"between": "form A and form B", "length_Å": 1.9, "saddle_above_the_lowest_form_eV": 1.23}], "neighbours_of_the_moving_atom": {"at_the_limiting_saddle": "3 Ti at 1.91 to 2.00 Å and 4 O at 2.40 to 2.69 Å", "nearest_other_atom_there": "Ti at 2.46 Å", "nearest_Ti_there_had_they_not_moved": "1.57 to 2.00 Å"}, "by_the_learned_potential_alone": {"barrier_without_size_correction_eV": 1.62, "energies_along_the_limiting_hop_without_size_correction_eV": [0.0, 0.37, 1.21, 1.62, 1.43, 0.99, 0.76], "limiting_hop_bows_by_Å": 0.2}}, "structure": {"cell": {"a": 7.791, "b": 16.871, "c": 3.021}, "sites": [["Bi", "2a", 0, 0, 0], ["Ti", "4h", 0.328, 0, 0.5], ["Ti", "4j", 0, 0.2957, 0.5], ["Ti", "8p", 0.184, 0.1713, 0], ["O", "2b", 0.5, 0, 0], ["O", "4j", 0, 0.1778, 0.5], ["O", "8q", 0.1777, 0.3795, 0.5]], "relaxed_in": "r²SCAN", "starting_structure": "a calculated one from the Materials Project"}, "ground_state": {"method": "r²SCAN", "program": "dft", "energy_above_hull_meV_per_atom": 28, "magnetic_order": "ferromagnetic", "kind_of_order_is_decided_in_this_method": false}, "notes_on_the_results": {"notes": ["The supercell has 128 atoms and repeats every 9.9 Å, with the crystal's lattice held. The interstitial is neutral, since the crystal comes out as a metal. If the real one has a gap, its interstitial may be charged, and have another barrier.", "As the potential relaxes it in this supercell, without DFT, the interstitial can rest in several forms. Form A is at (0.25, 0.25, 0.50), with 6 Ti at 2.09 Å and 4 O at 2.38 Å. Form B, which is 0.74 eV higher, is at (0.39, 0.22, 0.00), with 4 Ti at 1.92 Å and 4 O at 2.46 Å.", "The path that was followed crosses the crystal along c. With other hops, which only the potential followed here and puts no higher than the limiting one, a path crosses the crystal in the ac plane.", "The barrier isn't corrected for the strain between the defect and its periodic copies, which is often worth 0.1 eV. The potential's correction, from a cell of 256 atoms (12.1 Å), wasn't applied, since the potential misses r²SCAN's energy for a form or saddle here by over 0.2 eV.", "The supercell's net moment is 6.2 μB with the interstitial at rest, and 4.9 at the saddle. Each was started from one pattern of spins, and other states of the spins or orbitals, which weren't searched, could shift the barrier.", "On the potential's interstitial and saddle, r²SCAN found forces of 0.12 eV/Å (rms). Relaxing them in r²SCAN moved atoms by up to 0.16 Å. That took 1 step for the interstitial and 4 steps for the saddle.", "Of 3 candidate hops, the potential has a finished band for 2. With no correction for the cell's size, it has the limiting hop's top at 1.62 eV. The lowest hop that this calculation left to the potential is one from form B to form B, of 1.78 Å along a, with its top at 1.30 eV.", "No barrier is given for all three directions, since the search in the learned potential found no path in all three directions among the hops of up to 6.3 Å that it screened. It dropped 1 of those, for lying over about 5 eV halfway or for sliding to another resting place. Longer hops, and paths by way of any but the lowest few resting places, weren't tried.", "In the supercell the potential has 1.62 eV for the saddle that limits its own easiest path, and on the same structures, with no atom moved, a second potential, MACE-MPA-0, has 0.54 eV.", "The remaining notes are on the crystal's structure and ground state.", "The magnetic order is undecided, since the lowest states are too close to rank with confidence. DFT often gives a metal weak moments that the real one lacks, so this one's may not be real."]}, "run_times": {"this_property": ["The learned potential PET-OMat, relaxations and nudged elastic bands for an interstitial's hops, then single points of the smaller cell in MACE-MPA-0 (129 atoms, at least 2 paths, minima and saddles relaxed again with 257 atoms): 5.7 min on 16 vCPUs (AMD EPYC).", "The learned potential PET-OMat, finite-difference Hessian to precondition DFT's steps, 2 runs (129 atoms): 2.2 min each on 4 vCPUs (AMD EPYC).", "r²SCAN single point, 2 runs (129 atoms, 48 k-points, spin-polarised): 7.5 to 9.0 min each on 16 vCPUs (AMD EPYC).", "r²SCAN single point, 2 runs (129 atoms, 48 k-points, spin-polarised): 29 to 39 min each on 32 vCPUs (AMD EPYC).", "r²SCAN single point, 3 runs (129 atoms, 48 k-points, spin-polarised): 2.0 to 2.1 h each on 32 vCPUs (AMD EPYC), summing to 6.1 h.", "Together these used 238 vCPU-hours."]}}